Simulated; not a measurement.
{"formula": "CsBaB3O6", "space_group": "P321", "property": "point defect", "of": {"defect": "B vacancy", "site": ["B", "6g", 0.2048, 0.5791, 0.7112]}, "method": {"name": "r²SCAN supercell at one k-point, searched from several starting structures in PBEsol, corrected for its size, and set against HSE06's band edges", "program": "VASP 6.6.1, with our DFT code for the band edges and the permittivity, and pydefect 0.10.1 for the correction"}, "notes": ["The remaining notes are on the crystal's structure and ground state.", "The gap in r²SCAN is typically 20 to 30% too narrow, by our tests."], "caution": "Some of these results are doubtful; see the notes after them.", "structure": {"cell": {"a": 12.556, "c": 7.495}, "sites": [["Cs", "3e", 0.3034, 0, 0], ["Cs", "3e", 0.635, 0, 0], ["Ba", "3f", 0.2962, 0, 0.5], ["Ba", "3f", 0.6311, 0, 0.5], ["B", "6g", 0.0417, 0.9124, 0.7143], ["B", "6g", 0.2048, 0.5791, 0.7112], ["B", "6g", 0.2666, 0.5353, 0.2902], ["O", "6g", 0.0407, 0.1245, 0.2817], ["O", "6g", 0.0853, 0.5009, 0.7041], ["O", "6g", 0.0854, 0.8367, 0.7043], ["O", "6g", 0.208, 0.414, 0.2978], ["O", "6g", 0.2061, 0.6038, 0.2867], ["O", "6g", 0.2487, 0.7066, 0.7145]], "relaxed_in": "r²SCAN", "starting_structure": "a calculated one from the Materials Project"}, "values": {"host_band_gap_eV": 5.67, "stable_charges": [1, 0, -1, -2, -3], "transition_levels": [{"charges": "+1/0", "above_valence_band_eV": 1.97, "below_conduction_band_eV": 3.7}, {"charges": "0/-1", "above_valence_band_eV": 2.58, "below_conduction_band_eV": 3.08}, {"charges": "-1/-2", "above_valence_band_eV": 3.42, "below_conduction_band_eV": 2.25}, {"charges": "-2/-3", "above_valence_band_eV": 4.44, "below_conduction_band_eV": 1.23}], "formation_energy_with_fermi_level_at_valence_band_top_eV": {"+1": 1.64, "0": 3.61, "-1": 6.19, "-2": 9.61, "-3": 14.04}, "formation_energy_with_fermi_level_in_mid_gap_eV": 3.36, "growth_for_these_energies": {"favours_the_defect": "most", "chemical_potentials_from_elements_at_0_K_eV": {"B": -5.27}, "in_equilibrium_with": ["O₂ gas at 1000 K and 1 bar", "solid BaB₂O₄ from our own calculations", "solid Ba₃(BO₃)₂ from our own calculations"]}, "opposite_growth": {"chemical_potentials_from_elements_at_0_K_eV": {"B": -0.23}, "in_equilibrium_with": ["solid CsBO₂ from the Materials Project", "solid BaB₂O₄ from our own calculations", "solid BaB₆ from the Materials Project", "solid Cs₂B₄O₇ (structure by analogy)"], "adds_to_formation_energy_eV": 5.04}, "unpaired_electrons": {"+1": 0, "0": 1, "-1": 0, "-2": 1, "-3": 0}, "capture_of_a_carrier": {"charge_before": 0, "captures": "electron", "zero_phonon_line_eV": 3.08, "relaxation_energy_eV": 1.76, "mean_phonon_energy_meV": 65, "huang_rhys_factor": null, "classical_barrier_to_nonradiative_capture_eV": 0.25, "emission_peak_if_radiative_eV": 1.32, "emission_width_at_300_K_eV": 0.86}}, "ground_state": {"method": "r²SCAN", "program": "our DFT code", "energy_above_hull_meV_per_atom": 3, "magnetic_order": "none"}, "notes_on_the_results": {"notes": ["Charges from +1 to −3 were calculated, in a supercell of 132 atoms whose images lie 12.6 Å apart. There, at one mean-value k-point, away from Γ, VASP relaxed 36 defect structures with PBEsol, and then, with r²SCAN, the best at each charge that the defect held. A relaxation stops, often at its first step in the second functional, once it is predicted to gain under 4 meV more in the first or 8 meV in the second, and that gain is counted. One that runs out of steps may have up to 50 meV left. The size correction (after Kumagai and Oba) uses a static permittivity taken as 7.3 to 7.6 by axis. In our DFT code's perturbation theory with r²SCAN a polar vibration is too near zero in frequency to fix the permittivity, and that vibration is taken as real and very soft. Of two sites it is on the one that is lowest at a charge of −3, by 0.16 eV in PBEsol. Its other charges were started only there, and on another site its levels may differ.", "Aligned by the mean electrostatic potential, HSE06's valence-band top lies 0.84 eV below r²SCAN's, and its conduction-band bottom 0.32 eV above r²SCAN's, whose gap is 4.50 eV with the supercell's settings. Unless it is said below, a deep level stays put while those edges move, so its depth changes by that edge's shift.", "At a charge of −3, one O atom nearby moves 1.4 Å away from the site, and then has 2 B at 1.39 to 1.55 Å. At a charge of −2, with one unpaired electron and 89% of the atoms' spin on one O, one O atom nearby moves 1.4 Å away from the site, and then has 2 B at 1.39 to 1.56 Å. At a charge of −1, one O atom nearby moves 1.1 Å, and then has 1 B at 1.34 Å, while 5 other O atoms move 0.6 to 1.0 Å, and two O have formed a bond of 1.49 Å. At a charge of 0, with one unpaired electron and 82% of the atoms' spin on two O, its 3 nearest O (at first 1.32 to 1.41 Å away) move by up to 0.2 Å outwards and 0.6 Å inwards, and two O have formed a bond of 1.43 Å. At a charge of +1, one O atom nearby moves 1.5 Å, into the empty site, and then has 2 O at 1.46 Å.", "These energies put the crystal 3 meV per atom above its competing phases of other formulas, which is within the functional's error, so it is taken as level with them, which narrows the chemical potentials' range or fixes them.", "At a charge of 0 the defect can capture an electron from the conduction-band bottom, which frees 3.08 eV. The atoms then move, by 10.4 amu^½ Å in mass-weighted distance, and give 1.76 eV to phonons, so the emission peaks at 1.32 eV. Of that relaxation, 0.36 eV is the correction for the cell's size, mostly for the ions' polarisation beyond it. The motion and its forces are only those within the cell. By the forces that set off that motion, the phonons' mean energy is 65 meV, and so the Huang–Rhys factor is 27. That makes the band 0.79 eV wide at half its height in the cold, and 0.86 eV at 300 K. The two states' parabolas cross 0.25 eV up, which is the classical barrier to capture without light. Any error in HSE06's gap passes into these energies. Stiff modes rule the phonons' mean energy, and far softer ones the atoms' motion, so that Huang–Rhys factor can't be trusted. In our tests in GaN, this method's emission peaks were 0.15 to 0.9 eV too low.", "At a charge of +1, 0 and −1 at least one starting structure didn't settle, or rearranged the whole cell, and is left out. It didn't settle on every site, so a lower one may have been missed. At a charge of −1 or above, the vacancy's holes can bond the anions around it in many ways. So further starting structures brought those anions together, or moved one towards the empty site. The most promising new structures, if any, were also relaxed in r²SCAN, and count where it finds them clearly lower. A still lower one isn't ruled out.", "O₂ is taken as no richer than at 1000 K and 1 bar, and all else is at 0 K. With the Fermi level less than 0.98 eV below the conduction-band bottom its energy is below zero, so it would form until it had pushed the Fermi level back.", "The size correction reaches 2.1 eV, so the energy at a charge of −3 is less sure. Only the nearest neighbours are listed, so longer bonds may be left out. HSE06 often makes so wide a gap too narrow, by a few tenths of an eV or, in the widest, by over 2 eV, so levels may lie further from one edge or both than is given, and one just inside the true gap may be missed. The edges' error also passes into the formation energies of charged states, and of those with a shallow or localised carrier."], "on_the_method": {"known_error": "This sort of defect wasn't checked systematically, but donors' levels deeper than 0.1 eV were 0.4 eV from measured ones on average, and anion vacancies' 0.6 eV; formation energies were 0.5 eV off for Schottky and Frenkel pairs, nearly all in halides, and a like calculation of neutral oxygen vacancies was 0.8 eV off."}}, "run_times": {"this_property": ["Our DFT code, r²SCAN single point (66 atoms, 9 k-points): 33 s on 4 vCPUs (Intel Xeon).", "Our DFT code, HSE06 single point (66 atoms, 9 k-points): 4.0 min on 32 vCPUs (Intel Xeon).", "Our DFT code, r²SCAN single point with band energies (66 atoms, 36 k-points, bands at 4 k-points): 17 s on 16 vCPUs (AMD EPYC).", "Our DFT code, r²SCAN DFPT Γ-point phonons, permittivity and Born charges with their ground state (66 atoms, 9 k-points, further k-points of its own for the field's response): 5.8 min on 16 vCPUs (Intel Xeon).", "pydefect, finite-size charge corrections, 42 runs: 2 to 4 s each on 4 vCPUs (AMD EPYC), summing to 1.8 min.", "Its runs, timed or not, include those on the perfect crystal, and any on an element, but not those behind its hull of competing phases."]}}